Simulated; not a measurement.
{"formula": "Rb2NiVS4", "space_group": "Fddd", "property": "Bader charges", "method": {"name": "r²SCAN+rVV10, with Bader's analysis of the density", "program": "our DFT code", "known_error": "In our tests on over 100 crystals, our DFT code's and VASP's mean charges of an element differed by 0.01 e in the median, and by about 0.3 e at most, in perchlorates, where our DFT code's match a calculation with all the electrons."}, "notes": ["A Bader charge is not an oxidation state: in a salt it's usually smaller, and in an alloy it also counts how the atoms share the space.", "Our own script averages the atoms' charges, and gives any maximum of the density on a bond between two like atoms of a non-metal or metalloid to those atoms.", "The remaining notes are on the crystal's structure and ground state.", "r²SCAN's large moments can open a gap in a chalcogenide or pnictide of Fe, Co or Ni that is really a metal, as FeSe is, though a real gap may also be over twice as wide.", "r²SCAN+rVV10 can choose the wrong magnetic order, or give one to a crystal that really has none."], "values": {"mean_charges_e": {"Rb": 0.83, "Ni": 0.52, "V": 1.54, "S": -0.93}, "mean_basin_volumes_Å3": {"Rb": 27.6, "Ni": 12.8, "V": 9.7, "S": 31.6}}, "structure": {"origin_choice": 2, "cell": {"a": 5.36, "b": 13.279, "c": 22.977}, "sites": [["Rb", "16g", 0.125, 0.125, 0.3014], ["Ni", "8a", 0.125, 0.125, 0.125], ["V", "8b", 0.125, 0.125, 0.625], ["S", "32h", 0.1171, 0.2791, 0.8231]], "relaxed_in": "r²SCAN+rVV10", "starting_structure": "a calculated one from the Alexandria database"}, "ground_state": {"method": "r²SCAN+rVV10", "program": "our DFT code", "energy_above_hull_meV_per_atom": 0, "magnetic_order": "antiferromagnetic"}, "run_times": {"this_property": ["Our DFT code, r²SCAN+rVV10 single point with Bader charges (16 atoms, 160 k-points, spin-polarised): 91 s on 16 vCPUs (Intel Xeon)."]}}